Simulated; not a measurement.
{"formula": "Ba2MnHfO6", "space_group": "Fm-3m", "property": "band gap", "method": {"name": "HSE06, without phonons or spin–orbit coupling, but for the values that name the coupling", "program": "dft", "known_error": "In our tests on 44 magnetic insulators of 3d metals, HSE06 missed the measured gap, mostly an edge of absorption, by 0.7 eV on average, and was usually too wide."}, "notes": ["Whether the gap is direct is judged in the zone of the magnetic cell, which is twice as large as the crystal's primitive cell and folds its bands.", "Excitations within a partly filled d shell can absorb light far below this gap.", "That is with the moments along c, and is only an estimate, since a magnet's band edges may be other states in the two methods.", "The remaining notes are on the crystal's structure and ground state.", "r²SCAN+U can choose the wrong magnetic order, or give one to a crystal that really has none."], "caution": "The crystal's structure or ground state is in some doubt; see the notes after the results.", "structure": {"cell": {"a": 8.058}, "sites": [["Ba", "8c", 0.25, 0.25, 0.25], ["Mn", "4a", 0, 0, 0], ["Hf", "4b", 0.5, 0.5, 0.5], ["O", "24e", 0.2409, 0, 0]], "relaxed_in": "r²SCAN+U (U = 1.7 eV on Mn)", "starting_structure": "a calculated one from the Alexandria database"}, "values": {"band_gap_eV": 3.52, "gap_type": "direct", "least_direct_gap_eV": 3.52, "band_gap_with_spin_orbit_eV": 3.49, "sizes_of_the_largest_moments_within_atomic_spheres_μB": {"Mn": 2.67}}, "ground_state": {"method": "r²SCAN+U", "program": "dft", "energy_above_hull_meV_per_atom": 47, "band_gap_eV": 2.35, "band_gap_with_spin_orbit_eV": 2.32, "magnetic_order": "antiferromagnetic"}, "notes_on_the_results": {"notes": ["The gap with spin–orbit coupling is HSE06's, less the 0.03 eV that the coupling takes from the gap in r²SCAN+U on this structure.", "The remaining notes are on the crystal's structure and ground state.", "In rougher runs, whose k-points may differ, another magnetic order lies only 1.9 meV per Mn above the one that is given, and has a gap in r²SCAN+U that is about 0.4 eV narrower."]}, "run_times": {"this_property": ["HSE06 single point with band energies (20 atoms, 32 k-points, bands at 1 k-point, spin-polarised): 35 s on 16 vCPUs (AMD EPYC)."]}}